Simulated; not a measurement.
{"formula": "SrCdGeCl6", "space_group": "P4_2nm", "property": "band gap", "method": {"name": "HSE06, without phonons or spin–orbit coupling, but for the values that name the coupling", "program": "dft"}, "notes": ["HSE06's band edges were sought on its k-mesh, at points where the ground state's bands lie at or near their edges, and where its own levels pointed to a narrower gap. So a place that symmetry doesn't fix is usually taken from those bands, and is only rough.", "Coordinates of k are in the reciprocal axes of the conventional cell."], "values": {"band_gap_eV": 4.11, "gap_type": "indirect, but nearly direct", "valence_top_at": "near k = (0.31, 0.24, 0.49)", "conduction_bottom_at": "near k = (0.28, 0.28, 0.07)", "least_direct_gap_eV": 4.12, "least_direct_gap_at": "near k = (0.28, 0.28, 0.43)", "band_gap_with_spin_orbit_eV": 4.07}, "structure": {"cell": {"a": 6.378, "c": 12.302}, "sites": [["Sr", "2a", 0, 0, 0], ["Cd", "2a", 0, 0, 0.3321], ["Ge", "2a", 0, 0, 0.6667], ["Cl", "4c", 0.1837, 0.1837, 0.4992], ["Cl", "4c", 0.2044, 0.2044, 0.1797], ["Cl", "4c", 0.2079, 0.2079, 0.8238]], "relaxed_in": "r²SCAN+rVV10", "starting_structure": "a calculated one from the Alexandria database"}, "ground_state": {"method": "r²SCAN+rVV10", "program": "dft", "energy_above_hull_meV_per_atom": 78, "band_gap_eV": 3.48, "magnetic_order": "none"}, "notes_on_the_results": {"notes": ["At their nearest, the two edges' k-points lie 0.22 Å⁻¹ apart.", "The gap with spin–orbit coupling is HSE06's, less the 0.04 eV that the coupling takes from the gap in r²SCAN on this structure."], "on_the_method": {"known_error": "In our tests on ten ionic halides to which it gave 4 to 6 eV, HSE06 was 1.1 to 2.6 eV narrower than the measured band gap."}}, "run_times": {"this_property": ["HSE06 single point with band energies (18 atoms, 18 k-points, bands at 7 k-points): 42 s on 16 vCPUs (Intel Xeon).", "r²SCAN single point, 2 runs (18 atoms): 25 s (18 k-points) and 31 s (72 k-points) on 4 vCPUs (Intel Xeon).", "r²SCAN single point with band energies, 2 runs (18 atoms, 18 k-points): 7 s (bands at 32 k-points) and 13 s (bands at 26 k-points) on 16 vCPUs.", "r²SCAN single point with band energies (18 atoms, 18 k-points, bands at 22 k-points): 72 s on 4 vCPUs (Intel Xeon).", "r²SCAN+SOC single point with band energies (18 atoms, 18 k-points, with a search for the band edges over many further k-points): 2.2 min on 16 vCPUs (Intel Xeon).", "Together these used 60 vCPU-minutes.", "Of these, the runs added for a study of the band edges with spin–orbit coupling (methods run: r²SCAN, r²SCAN+SOC) used 49 vCPU-minutes.", "A calculation may also rest on runs that weren't added for it."]}}